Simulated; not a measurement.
{"formula": "OsSi", "space_group": "Pm-3m", "property": "Bader charges", "method": {"name": "r²SCAN, with Bader's analysis of the density", "program": "our DFT code", "known_error": "In our tests on over 100 crystals, our DFT code's and VASP's mean charges of an element differed by 0.01 e in the median, and by about 0.3 e at most, in perchlorates, where our DFT code's match a calculation with all the electrons."}, "notes": ["A Bader charge is not an oxidation state: in a salt it's usually smaller, and in an alloy it also counts how the atoms share the space.", "Our own script averages the atoms' charges, and gives any maximum of the density on a bond between two like atoms of a non-metal or metalloid to those atoms.", "Electrons between the atoms, as in an electride, count as an atom's unless the density has a maximum there.", "The values leave out spin–orbit coupling.", "The remaining notes are on the crystal's structure and ground state.", "A real form can lie above another if it is made at high pressure or temperature. DFT can also misrank two forms, as r²SCAN puts rutile above anatase, and hcp Co above bcc."], "caution": "The crystal's structure or ground state is in some doubt; see the notes after the results.", "structure": {"cell": {"a": 2.936}, "sites": [["Os", "1a", 0, 0, 0], ["Si", "1b", 0.5, 0.5, 0.5]], "relaxed_in": "r²SCAN", "starting_structure": "a calculated one from the Materials Project"}, "values": {"mean_charges_e": {"Os": -1.08, "Si": 1.08}, "mean_basin_volumes_Å3": {"Os": 16.8, "Si": 8.5}}, "ground_state": {"method": "r²SCAN", "program": "our DFT code", "energy_above_hull_meV_per_atom": 27, "magnetic_order": "none"}, "notes_on_the_results": {"notes": ["The remaining notes are on the crystal's structure and ground state.", "The crystal lies 27 meV per atom above another structure of this formula, a measured one (COD 1527671) in space group P2_13."]}, "run_times": {"this_property": ["Our DFT code, r²SCAN single point with Bader charges (2 atoms, 8,788 k-points): 5 s on 4 vCPUs (AMD EPYC)."]}}